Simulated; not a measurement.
{"formula": "CaRu2As2", "space_group": "I4/mmm", "property": "Seebeck coefficient against doping and temperature", "of": {"carriers": "electrons"}, "method": {"name": "Boltzmann equation at a constant relaxation time, on r²SCAN's bands with spin–orbit coupling", "program": "The DFT code and BoltzTraP2 26.3.1", "known_error": "In our tests on six undoped semimetals at 300 K, it had the wrong sign in four, and missed the measured coefficients by 9 to 177 μV/K. In later tests with the DFT code on ScAs and WSi₂, whose bands overlap by over 1 eV, it had the right signs, and missed their small coefficients by up to 7 μV/K. Our only test on a doped crystal whose bands overlap by over 0.1 eV in r²SCAN was Cu₃SbSe₄, which is really a semiconductor, and there it missed measured coefficients by up to 340 μV/K."}, "notes": ["Each mass is that of one parabolic band with as many electrons and the same conductivity or Seebeck coefficient. Those are of the electrons alone, and count the undoped crystal's own among them.", "The values without an axis are for grains of all orientations side by side.", "While one sign of carrier conducts, the coefficient depends on how the relaxation time changes with energy, and not on its length. The second set of values has scattering in proportion to the density of states, which in doped crystals missed measurements by more, nearly always falling short, and sometimes had the wrong sign. Among undoped semimetals it had the measured sign in CoSi, NbP, NbAs, TaAs and ScAs, but on r²SCAN's bands not in Fe₂VAl.", "Doping only moves the Fermi level in the static crystal's bands, which is crude at 10²¹ per cm³. Phonon drag and polarons are left out, and whether the crystal can be so doped or so heated isn't calculated."], "caution": "Some of these results are doubtful; see the notes after them.", "values": {"net_doping_per_cm3": [1e+18, 1e+19, 1e+20, 1e+21], "seebeck_coefficient_microvolt_per_K": {"300 K": [-2, -2, -1, -1], "600 K": [-3, -3, -3, -2], "900 K": [-4, -4, -4, -3]}, "seebeck_coefficient_with_scattering_by_density_of_states_microvolt_per_K": {"300 K": [-3, -3, -2, -1], "600 K": [-5, -5, -5, -3], "900 K": [-9, -8, -8, -4]}, "seebeck_coefficient_by_axis_microvolt_per_K": {"a": {"300 K": [-1, -1, -1, -1], "600 K": [-3, -3, -3, -2], "900 K": [-3, -3, -3, -2]}, "c": {"300 K": [-2, -2, -2, -1], "600 K": [-3, -3, -3, -3], "900 K": [-5, -5, -5, -5]}}, "conductivity_over_relaxation_time_1e18_per_ohm_m_s": {"300 K": [300, 300, 300, 300], "600 K": [300, 300, 300, 300], "900 K": [300, 300, 300, 300]}, "conductivity_over_relaxation_time_by_axis_1e18_per_ohm_m_s": {"a": {"300 K": [240, 240, 240, 240], "600 K": [240, 240, 240, 240], "900 K": [240, 240, 240, 240]}, "c": {"300 K": [420, 420, 420, 420], "600 K": [420, 420, 420, 420], "900 K": [420, 420, 420, 420]}}, "undoped_seebeck_coefficient_microvolt_per_K": {"300 K": -2, "600 K": -3, "900 K": -4}, "undoped_seebeck_coefficient_with_scattering_by_density_of_states_microvolt_per_K": {"300 K": -3, "600 K": -5, "900 K": -9}, "undoped_seebeck_coefficient_by_axis_microvolt_per_K": {"a": {"300 K": -1, "600 K": -3, "900 K": -3}, "c": {"300 K": -2, "600 K": -3, "900 K": -5}}, "undoped_conductivity_over_relaxation_time_1e18_per_ohm_m_s": {"300 K": 300, "600 K": 300, "900 K": 300}, "undoped_conductivity_over_relaxation_time_by_axis_1e18_per_ohm_m_s": {"a": {"300 K": 240, "600 K": 240, "900 K": 240}, "c": {"300 K": 420, "600 K": 420, "900 K": 420}}, "undoped_carriers_of_each_sign_per_cm3": {"300 K": 4.1e+21, "600 K": 4.2e+21, "900 K": 4.2e+21}, "fermi_level_above_the_conduction_band_bottom_eV": {"300 K": [0.91, 0.91, 0.91, 0.97], "600 K": [0.91, 0.91, 0.91, 0.97], "900 K": [0.91, 0.91, 0.92, 0.97]}, "conductivity_mass_in_electron_masses": {"300 K": [0.92, 0.92, 0.93, 0.97], "600 K": [0.93, 0.93, 0.93, 0.98], "900 K": [0.94, 0.94, 0.95, 0.99]}, "seebeck_mass_in_electron_masses": {"300 K": [0.76, 0.76, 0.76, 0.74], "600 K": [0.75, 0.75, 0.75, 0.74], "900 K": [0.74, 0.74, 0.74, 0.74]}, "highest_power_factor_over_relaxation_time_1e10_W_per_m_K2_s": {"300 K": 0.068, "600 K": 0.24, "900 K": 0.42}, "doping_at_that_power_factor_per_cm3": {"300 K": 1e+17, "600 K": 1e+17, "900 K": 1e+17}, "seebeck_coefficient_at_that_power_factor_microvolt_per_K": {"300 K": -2, "600 K": -3, "900 K": -4}, "overlap_of_these_bands_eV": 2.01}, "structure": {"cell": {"a": 4.179, "c": 10.365}, "sites": [["Ca", "2a", 0, 0, 0], ["Ru", "4d", 0, 0.5, 0.25], ["As", "4e", 0, 0, 0.3664]], "relaxed_in": "r²SCAN", "starting_structure": "a calculated one from the Materials Project"}, "ground_state": {"method": "r²SCAN", "program": "dft", "energy_above_hull_meV_per_atom": 0, "magnetic_order": "none"}, "notes_on_the_results": {"notes": ["The undoped crystal's own electrons and holes change the coefficient by 10 μV/K or more up to 10²¹ per cm³ at 300 K, up to 10²¹ at 600 K and up to 10²¹ at 900 K, and the second set's often at heavier doping and lower temperature too. Those values hang on the overlap, and on giving electrons and holes the same relaxation time. r²SCAN can close a real gap. HSE06 gives these bands no gap.", "The bands have an overlap of 2.01 eV, against an overlap of 2.08 eV without spin–orbit coupling. A narrow gap or an overlap can change much with the method, and these results with it.", "Within 0.3 eV of their bottom, the conduction bands have minima at the zone-boundary point k = (0.5, 0.5, 0.5) (2 valleys). Here k is in the reciprocal axes of the conventional cell. Valleys with a barrier of under 15 meV between them count as one.", "BoltzTraP2 interpolated the bands from 786 k-points that symmetry leaves distinct, and misses further points in and around the overlap by about 5 meV.", "If the real crystal has a gap, even HSE06 may leave it too narrow or closed, since the structure was relaxed without one, which can move the bonds that set it.", "The undoped values hang on the overlap, and the coefficient above all on the assumption that electrons and holes have the same relaxation time.", "The highest power factor is sought among the dopings of 10¹⁷ to 10²¹ per cm³ that give the coefficient the carriers' own sign, and leave the Fermi level within 0.5 eV of the overlap. At 300, 600 and 900 K it is still rising at one of those limits. At 300, 600 and 900 K its coefficient is under 100 μV/K in size, so the carriers' own conduction of heat would leave a poor thermoelectric."]}, "run_times": {"this_property": ["r²SCAN+SOC single point with band energies, 4 runs (5 atoms, 576 k-points): from 10 s (bands at 48 k-points) to 22 s (bands at 266 k-points) on 16 vCPUs (AMD EPYC), summing to 71 s.", "BoltzTraP2, band interpolation and Boltzmann transport (5 atoms, 9 bands, 786 irreducible k-points): 27 s on 4 vCPUs (Intel Xeon).", "BoltzTraP2, band interpolation and search for valleys (5 atoms, 9 bands, 786 irreducible k-points): 21 s on 4 vCPUs (Intel Xeon).", "Together these used 22 vCPU-minutes."]}}